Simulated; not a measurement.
{"conductor": "NiAl (CsCl type)", "boundary": "Σ13 (431)[-111] symmetric tilt boundary", "disorientation_deg": 27.8, "series": ["The resistance of grain boundaries in NiAl (CsCl type): symmetric tilt about [-111]", "The resistance of the Σ13 (431)[-111] symmetric tilt boundary in cubic conductors"], "method": "Landauer transmission at zero bias between two semi-infinite perfect crystals, from plane-wave PAW DFT in our DFT code, in r²SCAN, PBEsol and LAK (the meta-GGA of Lebeda, Aschebrock and Kümmel), all on one structure. The junction's potential comes from a slab of 172 atoms, with about 15 Å or more of each crystal, k-points that span 38 Å or more, a Gaussian smearing of 0.1 eV and no search for lower electronic states. The program then solved that slab again with Fermi–Dirac occupations at 300 K, on k-points that it chose for an error of 1% in the resistance (320 inequivalent ones in r²SCAN, where the table of runs counts the first run's). Each crystal's potential comes from a bulk run of its own. The plane waves fade out smoothly around 480 eV in r²SCAN, 360 eV in PBEsol and 570 eV in LAK. The conductance per area, G, is averaged over the electrons' energies at 300 K, with the atoms at rest, and is summed over 433 inequivalent k-points in r²SCAN, which the program refined. With G₁ and G₂ the perfect crystals' ballistic conductances, the specific resistance is 1/G − (1/G₁ + 1/G₂)/2, a formula that takes the arriving electrons' directions to be randomised. 1 fΩ m² is 10⁻¹⁵ Ω m².", "structure_found_by": "The clean boundary is flat, ordered and at 0 K. 329 trials on interatomic potentials, ranked by the learned potential PET-MAD, proposed its forms, at the crystal's own composition. r²SCAN relaxed the best in a periodic bicrystal, whose boundaries are about 13 Å apart, and this is the lowest that ended soundly, or the simplest that ties with it. It was then set between two perfect crystals at r²SCAN's lattice, which were held at the offset of that bicrystal's grains, and r²SCAN relaxed the 18 Å between them again, in a slab with about 7 Å or more of each.", "tests": "On 15 ordered grain boundaries in 11 conductors, 25 Å of each crystal in the slab changed the resistance by at most 0.5%. Relaxing a region about 10 Å thicker around each of those boundaries changed its resistance by at most 2%. As a second code, SIESTA with TBtrans repeated 200 of our smaller ordered boundaries in PBEsol, on the same structures and by the same formula. Of those, 95 had a guest, and 183 were drawn at random. It gave no result on 2 more. Our DFT code's whole resistance differed from SIESTA's by a median 1.3%, and by at most 20%.", "lab_check": "We found no usable measurement of the resistance of a boundary or fault in such a compound. On elemental metals' clean boundaries this method missed its lab check, as in earlier studies, since real polycrystals resisted up to several times as much.", "results": {"r²SCAN": {"specific_resistance_fOhm_m2": 0.856, "conductance_per_fOhm_m2": 0.5508, "perfect_crystal's_ballistic_conductance_per_fOhm_m2": 1.04, "percent_of_channels_reflected": 47.2, "program's_estimate_of_the_k_sum's_error_in_the_conductance_percent": 0.7}, "PBEsol": {"specific_resistance_fOhm_m2": 0.822, "conductance_per_fOhm_m2": 0.5625, "perfect_crystal's_ballistic_conductance_per_fOhm_m2": 1.05, "percent_of_channels_reflected": 46.2, "program's_estimate_of_the_k_sum's_error_in_the_conductance_percent": 0.7}, "LAK": {"specific_resistance_fOhm_m2": 0.905, "conductance_per_fOhm_m2": 0.5354, "perfect_crystal's_ballistic_conductance_per_fOhm_m2": 1.04, "percent_of_channels_reflected": 48.5, "program's_estimate_of_the_k_sum's_error_in_the_conductance_percent": 0.7}}, "range_across_methods_as_percent_of_their_mean": 9.7, "resistivity_that_one_such_boundary_across_a_line_every_10_nm_would_add_uOhm_cm": {"r²SCAN": 8.56, "PBEsol": 8.22, "LAK": 9.05}, "copper_calculated_likewise": {"boundary": "Σ5 (210)[001] symmetric tilt boundary", "specific_resistance_fOhm_m2": {"r²SCAN": 0.142, "PBEsol": 0.14, "LAK": 0.146}, "this_boundary's_over_that": {"r²SCAN": 6.0, "PBEsol": 5.9, "LAK": 6.2}}, "the_boundary": {"about": "In r²SCAN, for the clean boundary in the periodic bicrystal. A bond joins unlike atoms within 3.1 Å. An atom is disturbed if its neighbours lie, as a root mean square, over a tenth of the shortest bond from their places in either grain.", "lattice_constants_A": [2.864, 2.864, 2.864], "energy_J_m2": 1.214, "excess_volume_A3_per_A2": 0.24, "repeat's_area_A2": 41.8, "the_boundary's_plane_is": "no mirror or glide plane", "disturbed_atoms_per_nm2": 47.8, "net_bonds_missing_per_nm2": 19.1, "shortest_distances_A": {"bicrystal": {"Al–Al": 2.62, "Al–Ni": 2.31, "Ni–Ni": 2.5}, "bulk": {"Al–Al": 2.86, "Al–Ni": 2.48, "Ni–Ni": 2.86}}}, "its_electrons": {"method": "r²SCAN", "percent_reflected_at_0.15_eV_below_the_Fermi_level_at_it_and_0.15_eV_above": [48, 47, 46], "least_and_most_Bader_charge_e": {"between_the_crystals": {"Al": [1.72, 1.97], "Ni": [-2.65, -1.35]}, "in_the_lower_crystal": {"Al": 1.94, "Ni": -1.94}}}, "structure": {"repeat_in_the_plane_A": [[4.9602, 0.0, 0.0], [-1.6534, 8.4307, 0.0]], "lower_crystal": {"fills_the_heights_below_A": 3.525, "vectors_A": [[-4.9602, 0.0, 0.0], [1.6534, -8.4307, 0.0], [1.6534, 2.2698, 0.5616]], "atoms_A": [["Ni", 2.473, 0.897, 3.806], ["Al", 3.3, 1.546, 6.052]]}, "atoms_between_A": [["Al", -0.009, 0.899, 3.806], ["Ni", 2.471, 0.901, 3.806], ["Al", 1.648, 3.173, 4.374], ["Ni", 4.125, 3.166, 4.364], ["Al", 3.296, 5.436, 4.939], ["Ni", 0.819, 5.445, 4.933], ["Al", -0.011, 7.708, 5.486], ["Ni", 2.465, 7.708, 5.49], ["Al", 3.289, 1.551, 6.061], ["Ni", 0.817, 1.549, 6.045], ["Al", -0.018, 3.822, 6.586], ["Ni", 2.456, 3.82, 6.654], ["Ni", -0.822, 6.101, 7.186], ["Al", 1.659, 6.105, 7.207], ["Al", 3.269, 8.35, 7.702], ["Ni", 0.764, 8.35, 7.741], ["Ni", 4.16, 2.217, 8.287], ["Al", 1.666, 2.237, 8.346], ["Ni", 0.767, 4.479, 8.793], ["Al", 3.286, 4.424, 8.848], ["Ni", 2.598, 6.758, 9.496], ["Al", 0.068, 6.801, 9.532], ["Ni", 0.746, 0.635, 9.848], ["Al", 3.276, 0.579, 9.872], ["Al", 0.062, 2.777, 10.774], ["Ni", 2.56, 2.723, 10.878], ["Ni", -0.723, 5.054, 10.913], ["Al", 1.714, 5.038, 10.914], ["Al", 1.642, 0.678, 12.018], ["Ni", 4.095, 0.72, 12.043], ["Al", 3.28, 6.911, 12.121], ["Ni", 0.804, 6.78, 12.317], ["Al", 3.336, 4.163, 12.844], ["Ni", 0.875, 4.197, 12.928], ["Al", -0.013, 2.115, 13.73], ["Ni", 2.455, 2.121, 13.747], ["Ni", -0.88, 8.208, 14.09], ["Al", 1.608, 8.209, 14.123], ["Ni", 2.431, 5.875, 14.533], ["Al", -0.038, 5.885, 14.534], ["Ni", 0.908, 3.673, 15.369], ["Al", 3.348, 3.664, 15.404], ["Ni", 4.081, 1.339, 15.874], ["Al", 1.612, 1.357, 15.882], ["Al", 3.278, 7.5, 16.33], ["Ni", 0.795, 7.506, 16.329], ["Ni", -0.77, 5.305, 16.929], ["Al", 1.687, 5.298, 16.947], ["Al", 0.0, 2.996, 17.542], ["Ni", 2.461, 2.995, 17.565], ["Ni", 0.783, 0.698, 18.087], ["Al", 3.276, 0.701, 18.088], ["Ni", 2.51, 6.886, 18.631], ["Al", 0.02, 6.888, 18.63], ["Al", 3.331, 4.626, 19.199], ["Ni", 0.856, 4.624, 19.218], ["Al", 1.636, 2.335, 19.777], ["Ni", 4.106, 2.346, 19.764], ["Al", -0.002, 0.071, 20.335], ["Ni", 2.48, 0.068, 20.336], ["Al", 1.675, 6.238, 20.89], ["Ni", -0.801, 6.235, 20.889], ["Al", 0.007, 3.965, 21.453], ["Ni", 2.489, 3.963, 21.449]], "upper_crystal": {"fills_the_heights_above_A": 21.737, "vectors_A": [[4.9602, 0.0, 0.0], [-1.6534, 8.4307, 0.0], [-1.6534, -2.2698, 0.5616]], "atoms_A": [["Ni", 0.833, 7.533, 16.401], ["Al", 0.007, 6.885, 18.648]]}}, "run_times": ["r²SCAN relaxation between two leads, in our DFT code (112 atoms): 15 s on one H200.", "r²SCAN transmission in our DFT code (172 atoms): 858 s on one H200.", "PBEsol transmission in our DFT code (172 atoms): 337 s on one H200.", "LAK transmission in our DFT code (172 atoms): 1,665 s on one H200."]}